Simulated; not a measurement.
{"formula": "KNp2S4", "space_group": "P2/m", "property": "electric field gradients and quadrupole couplings", "method": {"name": "r²SCAN+rVV10", "program": "dft", "known_error": "In our tests on 74 crystals, none a known magnet or with a U, 83 quadrupole couplings lay typically 10% from the measured ones, but small ones can be far off, and in four salts with nearly degenerate d orbitals Fe's Mössbauer splittings were mostly 1.6 to 3 times too large."}, "notes": ["The gradients are for atoms at rest. Vzz is the tensor's principal value of largest size. A coupling is the size of eQVzz/h, for the isotope's tabulated quadrupole moment Q (Stone, IAEA, INDC(NDS)-0833, 2021). A site's number counts its element's sites in the structure's order.", "Spin–orbit coupling is left out, which can move the gradients at and beside Np. In our tests it moved some heavy elements' by next to nothing, and Bi's in Bi₂Se₃ by over half.", "The gradients are those of the magnetic state, whose order, uneven filling of the orbitals or slight distortion can give a site a gradient or an asymmetry that the structure's symmetry forbids. Where it makes a site's atoms differ, the largest is given. An NQR line leaves out the hyperfine field of that order, which would split it.", "The remaining notes are on the crystal's structure and ground state.", "A partly filled 5f shell has several states in r²SCAN, and a calculation can end in one that is up to 0.1 eV per atom above the lowest, with another gap and another ranking of the magnetic orders.", "The ground state's moments on neptunium are the spins alone, without the orbital moments that spin–orbit coupling brings. The real moments on neptunium, and their order, may be quite different, or they may vanish.", "r²SCAN puts the filled 5f levels of neptunium too high and the empty ones too low, which can close a gap, and then makes its magnetic order unreliable.", "r²SCAN+rVV10 can give a metal moments that are too large, or that the real one lacks, and can choose the wrong order."], "caution": "Some of these results are doubtful; see the notes after them.", "structure": {"cell": {"a": 7.026, "b": 4.079, "c": 7.726, "beta": 107.71}, "sites": [["K", "1a", 0, 0, 0], ["Np", "1f", 0, 0.5, 0.5], ["Np", "1g", 0.5, 0, 0.5], ["S", "2m", 0.2246, 0, 0.6928], ["S", "2n", 0.2601, 0.5, 0.3023]], "relaxed_in": "r²SCAN+rVV10", "starting_structure": "a calculated one from the Alexandria database"}, "values": {"sites": {"K": {"Vzz_1e21_V_per_m2": -1.37, "asymmetry": 0.51, "Vzz_axis": "at 47° to its shortest bond (to S)", "isotope": "39K", "quadrupole_coupling_size_MHz": 2.0, "highest_NQR_line_MHz": 1.04}, "Np1": {"Vzz_1e21_V_per_m2": null}, "Np2": {"Vzz_1e21_V_per_m2": null}, "S1": {"Vzz_1e21_V_per_m2": -0.42, "asymmetry": 0.23, "isotope": "33S", "quadrupole_coupling_size_MHz": 0.703, "highest_NQR_line_MHz": 0.354}, "S2": {"Vzz_1e21_V_per_m2": 0.61, "asymmetry": 0.03, "isotope": "33S", "quadrupole_coupling_size_MHz": 1.03, "highest_NQR_line_MHz": 0.513}}}, "ground_state": {"method": "r²SCAN+rVV10", "program": "dft", "energy_above_hull_meV_per_atom": 54, "magnetic_order": "ferromagnetic", "kind_of_order_is_decided_in_this_method": false}, "notes_on_the_results": {"notes": ["In 10²¹ V/m², Vzz comes out as +20.0 (asymmetry 0.33) at Np1 and +22.6 (asymmetry 0.31) at Np2. That isn't given as a value, since the f shell may be partly filled, and this calculation can't be relied on for which of its orbitals are filled.", "At S1 and S2, a coarser mesh of k-points may change the gradient by up to a quarter, or by 0.04 × 10²¹ V/m² where it is small.", "The remaining notes are on the crystal's structure and ground state.", "The magnetic order is undecided, since the lowest states are too close to rank with confidence."]}, "run_times": {"this_property": ["r²SCAN+rVV10 single point with electric field gradients (7 atoms, 1,800 k-points, spin-polarised): 14 min on 32 vCPUs (Intel Xeon).", "r²SCAN+rVV10 single point with electric field gradients (7 atoms, 896 k-points, spin-polarised): 8.0 min on 16 vCPUs (Intel Xeon).", "Together these used 9.7 vCPU-hours."]}}